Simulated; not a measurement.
{"formula": "LiAl", "space_group": "Fd-3m", "property": "relaxed structure and ground state", "method": {"name": "r²SCAN0", "program": "dft", "in_general": "The crystal is relaxed with density functional theory in a plane-wave PAW code, using r²SCAN0, a hybrid of r²SCAN with a quarter of exact exchange, with spin. DFT starts from a learned potential's guess (PET-MAD or PET-OMat) where that lies near the starting structure, and from the starting structure too where the guess goes far. A few collinear magnetic orders are tried wherever a moment survives, and the relaxation keeps the starting symmetry unless such an order lowers it. All this is at 0 K, for perfectly ordered crystals, without zero-point energy, spin–orbit coupling, a Hubbard U or long-range dispersion forces. Here r²SCAN relaxes each crystal first and searches its magnetic orders. r²SCAN0 then relaxes it again on a coarser k-mesh, and its energy is corrected to the usual mesh by the change that r²SCAN shows between the two. In HSE06, where we tested it, that leaves an error of about 2 meV per atom in an insulator, and up to 20 in a metal. Where both functionals give a crystal no moments and a gap of over 0.15 eV, and r²SCAN shows that the coarser mesh displaces its structure, that is corrected in the same way."}, "notes": ["r²SCAN0 began from r²SCAN's result, and ran on a coarser k-mesh. Its energy is corrected to the usual mesh by the change that r²SCAN shows between the two, which in a metal leaves it uncertain by 5 to 20 meV per atom."], "structure": {"origin_choice": 2, "cell": {"a": 6.325}, "sites": [["Li", "8a", 0.125, 0.125, 0.125], ["Al", "8b", 0.375, 0.375, 0.375]], "relaxed_in": "r²SCAN0", "starting_structure": "a calculated one from the Materials Project", "before_relaxation": {"space_group": "Fd-3m", "origin_choice": 2, "cell": {"a": 6.327}, "sites": [["Li", "8a", 0.125, 0.125, 0.125], ["Al", "8b", 0.375, 0.375, 0.375]]}}, "values": {"volume_Å3_per_atom": 15.82, "density_g_per_cm3": 1.78, "formation_energy_eV_per_atom": -0.222, "band_gap_eV": 0.0, "magnetic_order": "none"}, "notes_on_the_results": {"notes": ["Relaxed LiAl: space group Fd-3m, 4 atoms in the primitive cell, 15.82 Å³ per atom, 1.78 g/cm³", "Neighbours: Li has 4 Li at 2.74 Å and 10 Al (4 at 2.74 and 6 at 3.16 Å). Al has 10 Li (4 at 2.74 and 6 at 3.16 Å) and 4 Al at 2.74 Å.", "Formation energy: −0.222 eV per atom, from bcc Li (space group Im-3m) and fcc Al (space group Fm-3m).", "Magnetism: no moments.", "r²SCAN had relaxed the crystal to 15.95 Å³ per atom.", "Band gap (r²SCAN0): none, so it is a metal."]}, "run_times": {"this_calculation": ["r²SCAN single point, 5 runs (4 atoms): from 3 s (8×8×8 k-mesh, light settings) to 12 s (15×15×15 k-mesh) on 4 vCPUs, summing to 33 s.", "r²SCAN relaxation, 2 runs (4 atoms, 4 steps): 3 s (9×9×9 k-mesh) and 4 s (15×15×15 k-mesh) on 4 vCPUs (AMD EPYC).", "r²SCAN0 relaxation (4 atoms, 7×7×7 k-mesh, 4 steps): 43 s on 16 vCPUs (Intel Xeon).", "Together these used 14 vCPU-minutes."]}}